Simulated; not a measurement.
{"series": "Cl on the dangling bonds in a stack of SiO₂ on strained Si₀.₇₅Ge₀.₂₅(110)", "what_changes": "the site", "about": "These values are gathered from the members' own records, and the series may have further members that aren't given here. A pair of members is compared in the methods that have both. The methods disagree on it if two put it in opposite orders, each by more than any stated margin, and it's otherwise too close to tell if one is within that margin. Signs are counted likewise. A percentage is null where the mean size is within the margin. Agreement between methods doesn't show that they're right.", "quantities": [{"quantity": "the binding energy against the free atoms or radicals, in eV, with the Fermi level at mid-gap in Si₀.₇₅Ge₀.₂₅", "methods_and_checks": ["Plane-wave PAW DFT, with waves that fade out about a cutoff of 510 eV and end at 561, the one k-point (¼, ¼, ¼) and 0.01 eV of Gaussian smearing. The meta-GGA r²SCAN and the screened hybrid HSE06 each relaxed all the atoms, at a fixed lattice. The learned potential PET-MAD proposed the forms. Each defect is in its lowest held charge, and a group such as OH is whole unless a note says otherwise. A layer's band edges are calculated apart, in the same functional on a k-mesh, and lined up by the potential at its inner atoms. They are the bulk material's, and lack a thin layer's confinement, though a monolayer's are those of the lone sheet. A crystal's have r²SCAN's shift from spin–orbit coupling, which nothing else has, and a glass's lie in the tails of its bands. Against 10 measured activation energies of H₂'s reaction with dangling bonds and of the H's loss, with zero-point terms, HSE06 was 0.35 eV off on average (16% of their size). That missed our marks, but beat predicting no change between like cases. The others' mean misses were: HISS 0.36 eV (17%), r²SCAN 0.39 eV (18%). At the Si and Ge of a channel, its barriers counted from H₂ in the gas were on average 0.33 eV too low (21%), and its energies to free an H atom 0.48 eV too high (18%). Some of the measured barriers count from H₂ dissolved in the oxide, which could move that first error by 0.1 eV (6%) either way. Those are all in Si, SiGe, SiC or SiO₂, and no other material's, passivant's or step's energy was checked. r²SCAN's anharmonic X–H stretches were on average 2.6% from 12 measured ones, some of them on free surfaces. That failed our check, as it did no better between like cases than predicting no change. Against 10 measured levels of dangling bonds at Si and SiC under SiO₂, HSE06 was 0.58 eV off on average (28% of the gap). That failed our check, as it did no better between like cases than predicting no change. On Si its +1/0 levels were on average 0.31 eV too low (28%), and its 0/−1 levels 0.13 eV too high (12%). On SiC those of a C adatom over a second-layer C, which may not be the measured centre, were 2.01 eV too high (62%). Against 46 measured levels of main-group defects in bulk crystals, placed in the middle of such stacks' channels, HSE06 gave a value for 43, and was 0.13 eV off on average (7% of the gap). That missed our marks, but beat predicting no change between like cases. Against 24 measured levels of transition metals placed likewise, HSE06 was 0.18 eV off on average (13% of the gap). That passed our check. Against 9 measured levels in insulators, which are less surely assigned, HSE06 gave a value for 7, and was 0.54 eV off on average (8% of the insulator's calculated gap), mostly too low. That missed our marks, but beat predicting no change between like cases. Against 36 measured valence offsets at insulators, HSE06 was 0.73 eV off on average (36% of their size), mostly too low. That missed our marks, but beat predicting no change between like cases. HSE06's isotropic hyperfine couplings were a median of 22% from 9 measured ones. That missed our marks, but beat predicting no change between like cases."], "members": [{"member": "a dangling bond on Si, backed by three O, at H127, 4.3 Å into the amorphous SiO₂ from interface 2, strained Si₀.₇₅Ge₀.₂₅(110) under SiO₂", "note": "At mid-gap HSE06 has the charge +1 when bare, and 0 with the passivant. The stack was built round an H atom at this site, so a larger passivant may have less room than one that was there as the insulator grew. Bare: In r²SCAN the search found a lower electronic state for charge −1, whose energy is given without a relaxation of its own.", "HSE06": 4.54, "HISS": 4.56, "r²SCAN": 4.8}, {"member": "a dangling bond on Si, backed by three Si (a centre of the Pb family), at H121, 1.0 Å into the Si₀.₇₅Ge₀.₂₅ from interface 1, strained Si₀.₇₅Ge₀.₂₅(110) under SiO₂", "note": "The stack was built round an H atom at this site, so a larger passivant may have less room than one that was there as the insulator grew.", "HSE06": 3.72, "HISS": 3.78, "r²SCAN": 3.88}, {"member": "a dangling bond on Si, backed by three Si (a centre of the Pb family), at H124, 0.8 Å into the Si₀.₇₅Ge₀.₂₅ from interface 2, strained Si₀.₇₅Ge₀.₂₅(110) under SiO₂", "note": "The stack was built round an H atom at this site, so a larger passivant may have less room than one that was there as the insulator grew.", "HSE06": 2.9, "HISS": 3.0, "r²SCAN": 3.05}, {"member": "a dangling bond on Si, backed by two O and one Si, at H123, 1.4 Å into the amorphous SiO₂ from interface 1, strained Si₀.₇₅Ge₀.₂₅(110) under SiO₂", "note": "The stack was built round an H atom at this site, so a larger passivant may have less room than one that was there as the insulator grew.", "HSE06": 4.04, "HISS": 4.13, "r²SCAN": 4.2}], "agreement": {"margin": 0.05, "all methods": {"on_each_member's_sign": {"agree": 4, "disagree": 0}, "on_each_pair's_order": {"agree": 6, "disagree": 0}}, "HISS against HSE06": {"on_each_member's_sign": {"agree": 4, "disagree": 0}, "on_each_pair's_order": {"agree": 6, "disagree": 0}, "mean_difference": 0.0675, "mean_absolute_difference_as_percent_of_the_mean_size": 1.8, "mean_absolute_difference_in_changes_between_members_as_percent_of_their_mean_size": 5.2}, "r²SCAN against HSE06": {"on_each_member's_sign": {"agree": 4, "disagree": 0}, "on_each_pair's_order": {"agree": 6, "disagree": 0}, "mean_difference": 0.182, "mean_absolute_difference_as_percent_of_the_mean_size": 4.8, "mean_absolute_difference_in_changes_between_members_as_percent_of_their_mean_size": 6.3}}}, {"quantity": "the energy that passivation takes up, in eV, with atoms exchanged with their elements and the Fermi level at mid-gap in Si₀.₇₅Ge₀.₂₅", "methods_and_checks": ["Plane-wave PAW DFT, with waves that fade out about a cutoff of 510 eV and end at 561, the one k-point (¼, ¼, ¼) and 0.01 eV of Gaussian smearing. The meta-GGA r²SCAN and the screened hybrid HSE06 each relaxed all the atoms, at a fixed lattice. The learned potential PET-MAD proposed the forms. Each defect is in its lowest held charge, and a group such as OH is whole unless a note says otherwise. A layer's band edges are calculated apart, in the same functional on a k-mesh, and lined up by the potential at its inner atoms. They are the bulk material's, and lack a thin layer's confinement, though a monolayer's are those of the lone sheet. A crystal's have r²SCAN's shift from spin–orbit coupling, which nothing else has, and a glass's lie in the tails of its bands. Against 10 measured activation energies of H₂'s reaction with dangling bonds and of the H's loss, with zero-point terms, HSE06 was 0.35 eV off on average (16% of their size). That missed our marks, but beat predicting no change between like cases. The others' mean misses were: HISS 0.36 eV (17%), r²SCAN 0.39 eV (18%). At the Si and Ge of a channel, its barriers counted from H₂ in the gas were on average 0.33 eV too low (21%), and its energies to free an H atom 0.48 eV too high (18%). Some of the measured barriers count from H₂ dissolved in the oxide, which could move that first error by 0.1 eV (6%) either way. Those are all in Si, SiGe, SiC or SiO₂, and no other material's, passivant's or step's energy was checked. r²SCAN's anharmonic X–H stretches were on average 2.6% from 12 measured ones, some of them on free surfaces. That failed our check, as it did no better between like cases than predicting no change. Against 10 measured levels of dangling bonds at Si and SiC under SiO₂, HSE06 was 0.58 eV off on average (28% of the gap). That failed our check, as it did no better between like cases than predicting no change. On Si its +1/0 levels were on average 0.31 eV too low (28%), and its 0/−1 levels 0.13 eV too high (12%). On SiC those of a C adatom over a second-layer C, which may not be the measured centre, were 2.01 eV too high (62%). Against 46 measured levels of main-group defects in bulk crystals, placed in the middle of such stacks' channels, HSE06 gave a value for 43, and was 0.13 eV off on average (7% of the gap). That missed our marks, but beat predicting no change between like cases. Against 24 measured levels of transition metals placed likewise, HSE06 was 0.18 eV off on average (13% of the gap). That passed our check. Against 9 measured levels in insulators, which are less surely assigned, HSE06 gave a value for 7, and was 0.54 eV off on average (8% of the insulator's calculated gap), mostly too low. That missed our marks, but beat predicting no change between like cases. Against 36 measured valence offsets at insulators, HSE06 was 0.73 eV off on average (36% of their size), mostly too low. That missed our marks, but beat predicting no change between like cases. HSE06's isotropic hyperfine couplings were a median of 22% from 9 measured ones. That missed our marks, but beat predicting no change between like cases."], "members": [{"member": "a dangling bond on Si, backed by three O, at H127, 4.3 Å into the amorphous SiO₂ from interface 2, strained Si₀.₇₅Ge₀.₂₅(110) under SiO₂", "note": "At mid-gap HSE06 has the charge +1 when bare, and 0 with the passivant. The stack was built round an H atom at this site, so a larger passivant may have less room than one that was there as the insulator grew. Bare: In r²SCAN the search found a lower electronic state for charge −1, whose energy is given without a relaxation of its own.", "HSE06": -3.24, "HISS": -3.35, "r²SCAN": -3.51}, {"member": "a dangling bond on Si, backed by three Si (a centre of the Pb family), at H121, 1.0 Å into the Si₀.₇₅Ge₀.₂₅ from interface 1, strained Si₀.₇₅Ge₀.₂₅(110) under SiO₂", "note": "The stack was built round an H atom at this site, so a larger passivant may have less room than one that was there as the insulator grew.", "HSE06": -2.42, "HISS": -2.57, "r²SCAN": -2.58}, {"member": "a dangling bond on Si, backed by three Si (a centre of the Pb family), at H124, 0.8 Å into the Si₀.₇₅Ge₀.₂₅ from interface 2, strained Si₀.₇₅Ge₀.₂₅(110) under SiO₂", "note": "The stack was built round an H atom at this site, so a larger passivant may have less room than one that was there as the insulator grew.", "HSE06": -1.6, "HISS": -1.79, "r²SCAN": -1.75}, {"member": "a dangling bond on Si, backed by two O and one Si, at H123, 1.4 Å into the amorphous SiO₂ from interface 1, strained Si₀.₇₅Ge₀.₂₅(110) under SiO₂", "note": "The stack was built round an H atom at this site, so a larger passivant may have less room than one that was there as the insulator grew.", "HSE06": -2.73, "HISS": -2.92, "r²SCAN": -2.91}], "agreement": {"margin": 0.05, "all methods": {"on_each_member's_sign": {"agree": 4, "disagree": 0}, "on_each_pair's_order": {"agree": 6, "disagree": 0}}, "HISS against HSE06": {"on_each_member's_sign": {"agree": 4, "disagree": 0}, "on_each_pair's_order": {"agree": 6, "disagree": 0}, "mean_difference": -0.16, "mean_absolute_difference_as_percent_of_the_mean_size": 6.4, "mean_absolute_difference_in_changes_between_members_as_percent_of_their_mean_size": 5.4}, "r²SCAN against HSE06": {"on_each_member's_sign": {"agree": 4, "disagree": 0}, "on_each_pair's_order": {"agree": 6, "disagree": 0}, "mean_difference": -0.19, "mean_absolute_difference_as_percent_of_the_mean_size": 7.6, "mean_absolute_difference_in_changes_between_members_as_percent_of_their_mean_size": 7.3}}}]}